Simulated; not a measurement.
{"formula": "HoReB4", "space_group": "Pbam", "property": "optical response and colour of a metal", "method": {"name": "r²SCAN", "program": "our DFT code", "known_error": "In our tests on 21 metals, its reflectance near 633 nm missed the measured one by 4 percentage points in the median, but by 19 to 28 in copper, TiN and AuAl₂, and in an earlier test by 38 in VN."}, "notes": ["The spectrum is that of independent particles, without local fields or spin–orbit coupling. The free electrons' damping isn't calculated, but taken as 0.1 eV. The transitions between bands are smeared by 0.1 eV, and their lifetimes, which would smooth peaks and dips, are left out.", "A reflectance is a flat surface's at normal incidence, and the colour is that of its mirror reflection in daylight. They and ε are means over polarisations. The film is free-standing and has that mean ε, and the sunlight is AM1.5G. The sphere is far smaller than the wavelength, and a value for a range is a mean over photon energy.", "The 4f electrons of Ho are held in the core, so every transition from or to them is missing.", "The lowest plasmon is taken as the first energy at which ε₁ rises through zero with an ε₂ under 2, or under 5 if that zero is sharp. The strongest peak of energy loss can lie far higher. Over 8 eV ε₁ often grazes zero, so the plasmon can be many eV wide, and another zero could have counted. Its energy hasn't been tested against measurement.", "The remaining notes are on the crystal's structure and ground state.", "Ho is calculated as trivalent, with its 4f electrons held in the core, so their moment and levels are left out. Its PAW file is pslibrary's, regenerated with an added f projector that was set by agreement with VASP.", "The ground state's values with spin–orbit coupling are our DFT code's without it, plus the changes that VASP finds in r²SCAN, since our DFT code can't add it with our PAW files that hold 4f electrons in the core."], "values": {"unscreened_plasma_energy_of_free_electrons_eV": 2.6, "least_unscreened_plasma_energy_over_polarisations_eV": 2.05, "polarisation_of_plasmon_and_onset": "along a", "lowest_plasmon_eV": 22.06, "interband_onset_eV": null, "reflectance_percent": {"450 nm": 42, "550 nm": 44, "633 nm": 44, "650 nm": 45}, "permittivity_at_633_nm": {"ε1": 7.9, "ε2": 16}, "interband_ε2": {"0.5 eV": 55, "0.75 eV": 20, "1 eV": 11, "1.25 eV": 16, "1.5 eV": 17, "2 eV": 15, "3 eV": 13, "5 eV": 11}, "colour_CIELAB": {"L*": 72, "a*": -1, "b*": 2, "C*": 2}, "sunlight_absorbed_by_an_opaque_piece_percent": 53, "daylight_through_a_10_nm_film_percent": 28, "width_of_hyperbolic_range_eV": 0.0, "absorption_of_a_small_sphere_in_water_um2_per_um3": {"400 to 700 nm": 12, "700 to 1350 nm": 5.0}, "mean_interband_ε2_from_800_to_2500_nm": 20}, "structure": {"cell": {"a": 5.943, "b": 11.495, "c": 3.598}, "sites": [["Ho", "4g", 0.1263, 0.1501, 0], ["Re", "4g", 0.1329, 0.4129, 0], ["B", "4h", 0.0227, 0.6923, 0.5], ["B", "4h", 0.114, 0.5475, 0.5], ["B", "4h", 0.1366, 0.9687, 0.5], ["B", "4h", 0.2124, 0.8153, 0.5]], "relaxed_in": "r²SCAN", "starting_structure": "a calculated one from the Materials Project"}, "ground_state": {"method": "r²SCAN", "program": "our DFT code", "energy_above_hull_meV_per_atom": 0, "magnetic_order_without_4f_moments": "none"}, "notes_on_the_results": {"notes": ["The free electrons' plasma energy is 2.60 eV (3.0 along a, 2.1 along b and 2.7 along c). The plasmon is given for light polarised along a, where the crystal conducts best. That polarisation's ε₁ first rises through zero at 0.97 eV, but with an ε₂ of 12 that is too damped to count as a plasmon. The lowest zero that is sharp, or has little loss, is the plasmon at 22.06 eV.", "Up to 8 eV, the mean ε₂ of the transitions between bands has a local peak of 21 at 1.7 eV. For light polarised along a, the ε₂ of the transitions between bands is already over 1 at 0.3 eV, the lowest energy that is looked at, so no onset is given. A clear window, in which it stays under 1 just above the plasmon, is looked for only where the plasmon lies under 5 eV.", "At 633 nm, depending on the polarisation, it reflects 43% along a, 43% along b and 47% along c, a contrast of 4 points.", "The absorption of a small sphere of it in water has no strong, clear peak between 0.5 and 5 eV, but rises to 36 μm² per μm³ by 5 eV. The sphere's plasmon needs ε₁ near −3.5 and a small ε₂.", "From 6.37 eV to 8 eV, the highest that is looked at, ε₁ is negative for one polarisation and positive for another, and that is the widest of several such stretches. But to count as hyperbolic it has to be larger in size than ε₂ in both, and no such range is 0.05 eV wide. Within that stretch it comes nearest at 7.68 eV, where ε is 2.1 + 7.8i along a, 1.1 + 8.0i along b and −2.1 + 8.1i along c."]}, "run_times": {"this_property": ["Our DFT code, r²SCAN single point with independent-particle optics (24 atoms, 252 k-points, 123 empty bands): 18 min on 16 vCPUs (AMD EPYC)."]}}